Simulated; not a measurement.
{"formula": "Rb6AmO6", "space_group": "R-3", "property": "refractive index and optical absorption", "method": {"name": "r²SCAN by independent particles, moved to HSE06's gap, without excitons, local fields, phonons or spin–orbit coupling", "program": "dft", "known_error": "We have no test on magnets, and in our tests on 54 other crystals with direct gaps over 1.2 eV, it missed the refractive index measured below the gap by 3% on average."}, "notes": ["Spin–orbit coupling, which is left out, splits a partly filled f shell, and may change the gap and this spectrum markedly.", "The onsets share the error of HSE06's gap. We have no test on such magnets, and in our tests on four magnetic dioxides of actinides HSE06 missed the measured gap by 0.3 eV on average.", "Coordinates of k are in the reciprocal axes of the conventional cell.", "The remaining notes are on the crystal's structure and ground state.", "Nearly all the compounds of Am from which the hull is built are copies of like elements' compounds, so a missing competing phase is likelier than usual.", "A partly filled 5f shell has several states in r²SCAN, and a calculation can end in one that is up to 0.1 eV per atom above the lowest, with another gap and another ranking of the magnetic orders. In our tests against measurement, r²SCAN bound trivalent americium too weakly, by about 0.8 eV for each Am atom, and tetravalent by 0.4. So it can make americium divalent where it really isn't.", "r²SCAN puts the filled 5f levels of americium too high and the empty ones too low, so the real gap may be much wider than r²SCAN's, as it was by 1.5 to 2 eV in our tests of three dioxides.", "r²SCAN can choose the wrong magnetic order, or give one to a crystal that really has none."], "caution": "Some of these results are doubtful; see the notes after them.", "values": {"refractive_index_at_long_wavelengths": 1.83, "electronic_permittivity": 3.34, "refractive_index_at_589_nm": 1.95, "refractive_index_at_589_nm_by_polarisation": {"across c": 1.97, "along c": 1.9}, "birefringence_at_long_wavelengths": 0.04, "birefringence_at_589_nm": 0.11, "abbe_number": null, "onset_of_direct_absorption_at_1_per_μm_eV": 2.2, "onset_above_band_gap_eV": 0.06, "onset_of_direct_absorption_at_10_per_μm_eV": 3.0, "direct_absorption_at_589_nm_per_μm": 0, "efficiency_of_an_ideal_solar_cell_0.5_μm_thick_by_direct_absorption_percent": 7.8}, "structure": {"cell": {"a": 10.466, "c": 8.835}, "sites": [["Rb", "18f", 0.0473, 0.2549, 0.6661], ["Am", "3a", 0, 0, 0], ["O", "18f", 0.0343, 0.1791, 0.1379]], "relaxed_in": "r²SCAN", "starting_structure": "a guess, made by putting other elements into another crystal's structure, with its cell estimated from like compounds, by learned potentials and a fit to DFT's volumes"}, "ground_state": {"method": "r²SCAN", "program": "dft", "energy_above_hull_meV_per_atom": 0, "magnetic_order": "ferromagnetic", "kind_of_order_is_decided_in_this_method": false}, "notes_on_the_results": {"notes": ["Every transition is moved up by 1.64 eV, which makes the least direct gap 2.14 eV, as in HSE06. That is also its band gap.", "The transition across r²SCAN's least direct gap, at the zone-boundary point k = (0.5, 0, 0.5), is forbidden or nearly so: its Kane energy 2|p|²/m is under 0.01 eV. No transition at that point up to 3.0 eV higher has a mean Kane energy of 1 eV.", "Some polarisation reaches 1 per μm at 2.18 eV, but from 2.36 to 2.92 eV none does, and only at 3.06 eV do they all. By axis, it is first reached at 2.20 eV across c and 2.21 eV along c. In between, the strongest absorption falls back to 0.00 per μm, at 2.54 eV.", "Up to 9 eV, the mean ε₂, smoothed by 0.1 eV, has peaks of 0.37 at 2.3 eV, 1.4 at 3.1 eV, 5.2 at 5.8 eV and 2.3 at 7.4 eV.", "The mean index rises by 0.0245 from 656 to 486 nm, for an Abbe number of 38.9, which doesn't count, since the crystal absorbs at or near those wavelengths.", "Sunlight (AM1.5G) offers 11.7 mA/cm² above the band gap of 2.14 eV, of which a film 500 nm thick on a mirror, with no reflection at its front, absorbs 4.6. With only the radiative loss of a perfect absorber with that gap, a film's efficiency would be 7.8%. That is as uncertain as the absorption near the edge.", "The shift exceeds the gap that it corrects, so the strength of the absorption near the edge is uncertain. Where that absorption is strong, the index is uncertain too, even at long wavelengths. In a magnet one shift for all transitions is crude, and those within an ion's own shell, which colour many such crystals, are missing. Its magnetic order, with its orbitals, has less symmetry than the given structure, and so adds to any difference between polarisations. Domains, or warmth, would average that part out. With Am, spin–orbit coupling could lower the edge by anything from almost nothing to about 1.2 eV, and no value from this spectrum is corrected for that. If p, d or f levels of Am form a band edge, spin–orbit coupling mixes them, which can brighten a weak or forbidden transition, though not one that parity forbids, and can shrink the spread between polarisations. r²SCAN misplaces the f levels of Am, so the transitions from or to them are unreliable.", "The order of its spins splits polarisations that the given structure makes alike, so the spread of the onsets is unsure, and the birefringence may owe something to that order.", "A weaker band lies below the main absorption, and the onset at 1 per μm may be either's.", "The remaining notes are on the crystal's structure and ground state.", "The ground state's moments on americium are the spins alone, without the orbital moments that spin–orbit coupling brings. The real moments on americium, and their order, may be quite different, or they may vanish.", "The magnetic order is undecided, since the lowest states are too close to rank with confidence.", "A distortion to a lower symmetry strains the crystal by up to 0.3% and shifts atoms by up to 0.03 Å, which is averaged out in the structure that is given."]}, "run_times": {"this_property": ["HSE06 single point with band energies, 2 runs (13 atoms, 3×3×3 k-mesh, spin-polarised): 4.1 min (bands at 1 k-point) and 7.0 min (bands at 8 k-points) on 16 vCPUs (Intel Xeon).", "PBEsol+U single point, 2 runs (13 atoms, 18 k-points, spin-polarised): 15 to 24 s each on 4 vCPUs (Intel Xeon).", "PBEsol+U search for the lowest filling of the orbitals (13 atoms, 18 k-points, spin-polarised, light settings): 34 s on 4 vCPUs (Intel Xeon).", "HSE06 single point (13 atoms, 3×3×3 k-mesh, spin-polarised): 4.8 min on 16 vCPUs (Intel Xeon).", "r²SCAN single point with independent-particle optics, 2 runs (13 atoms, 180 k-points, spin-polarised): 88 s (1 k-point for the optics, 31 empty bands) and 14 min (66 empty bands, k·p interpolation between the k-points) on 16 vCPUs (Intel Xeon).", "Together these used 8.4 vCPU-hours."]}}